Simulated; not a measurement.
{"formula": "Rb2KNi2F7", "space_group": "I4/mmm", "property": "magnetic ground state among collinear orders", "method": {"name": "r²SCAN+U (U = 2.4 eV on Ni)", "program": "dft", "known_error": "On oxides and halides with a U in our tests, it told rightly whether a magnet has a net moment or is an antiferromagnet in 158 of 184, missed measured ordered moments by 0.3 μB on average, and gave an order to 10 of 11 that really have none. Its competing phases and elements may have used any of our builds. Put on one zero, their energies agreed within 0.13 meV per atom in nine of ten, but about one magnetic run in fifty ended in another state."}, "notes": ["The moments are spins alone, and a site's is that within a sphere whose radius is about 0.4 of its atom's shortest bond.", "A label such as F2 counts that element's sites, in the structure's order.", "In our tests on five chlorides and bromides, the gap in r²SCAN with a U was up to 1.5 eV too narrow. We have tested no fluoride, whose gap may be several eV too narrow."], "caution": "Some of these results are doubtful; see the notes after them.", "structure": {"cell": {"a": 4.057, "c": 21.719}, "sites": [["Rb", "4e", 0, 0, 0.184], ["K", "2a", 0, 0, 0], ["Ni", "4e", 0, 0, 0.4075], ["F", "2b", 0, 0, 0.5], ["F", "4e", 0, 0, 0.3154], ["F", "8g", 0, 0.5, 0.0908]], "relaxed_in": "r²SCAN+U (U = 2.4 eV on Ni)", "starting_structure": "a calculated one from the Alexandria database"}, "values": {"magnetic_order": "antiferromagnetic", "kind_of_order_is_decided_in_this_method": true, "net_moment_μB_per_formula_unit": 0.0, "site_moments_μB": {"Ni": [1.74, -1.74], "F2": [0.03, -0.03]}, "list_of_orders": [{"order": "the ground state's order (spins opposed in all of the Ni–Ni pairs at 4.02 Å, all at 4.06 Å and half at 7.42 Å)", "energy_meV_per_magnetic_atom": -57}, {"order": "spins opposed in none of the Ni–Ni pairs at 4.02 Å, all at 4.06 Å and half at 7.42 Å", "energy_meV_per_magnetic_atom": -46}, {"order": "spins opposed in all of the Ni–Ni pairs at 4.02 Å, half at 4.06 Å and half at 7.42 Å", "energy_meV_per_magnetic_atom": -35}, {"order": "spins opposed in none of the Ni–Ni pairs at 4.02 Å, half at 4.06 Å and half at 7.42 Å", "energy_meV_per_magnetic_atom": -24}, {"order": "parallel spins", "energy_meV_per_magnetic_atom": 0}]}, "ground_state": {"method": "r²SCAN+U", "program": "dft", "energy_above_hull_meV_per_atom": 0}, "notes_on_the_results": {"notes": ["By their coarse meshes of k-points, the list's energies can be several meV off.", "Spins are opposed in all of the Ni–Ni pairs at 4.02 Å and in all at 4.06 Å. The pairs that F bridges at over 140° are Ni–F–Ni at 4.02 Å (180°) and 4.06 Å (178°), all opposed.", "This is the lowest state found from nine collinear starts. The list's distances and energies, per Ni, are from rougher runs with fewer k-points, on the structure relaxed from parallel spins. With the full k-points, and relaxed only where that promised a gain, this state lies 57 meV per Ni below parallel spins. Relaxing this order promised next to no gain, so its structure is the one to which the parallel start relaxed. The list leaves out further states, from −12.0 up."]}}